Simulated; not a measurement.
{"formula": "VS4", "space_group": "C2/c", "property": "altermagnetism and spin splitting", "method": {"name": "r²SCAN+rVV10", "program": "dft", "known_error": "Its classing of a given order agreed with a second analysis for all 137 antiferromagnets in our tests, so it is as sure as the calculated order and structure."}, "notes": ["The remaining notes are on the crystal's structure and ground state.", "Without a U, the gap in r²SCAN+rVV10 of a compound with moments on an open d shell can be several times too narrow.", "r²SCAN+rVV10 can choose the wrong magnetic order, or give one to a crystal that really has none."], "structure": {"cell": {"a": 12.808, "b": 10.344, "c": 6.792, "beta": 110.87}, "sites": [["V", "8f", 0.1259, 0.2486, 0.3759], ["S", "8f", 0.0168, 0.3464, 0.0278], ["S", "8f", 0.0317, 0.1509, 0.0422], ["S", "8f", 0.2225, 0.2021, 0.7443], ["S", "8f", 0.247, 0.0687, 0.5467]], "relaxed_in": "r²SCAN+rVV10", "starting_structure": "a measured one from the Crystallography Open Database"}, "values": {"is_altermagnet": false, "largest_spin_moment_within_a_sphere_μB": 0.96, "best_other_order_less_best_altermagnet_meV_per_magnetic_atom": -53}, "ground_state": {"method": "r²SCAN+rVV10", "program": "dft", "energy_above_hull_meV_per_atom": 0, "magnetic_order": "antiferromagnetic"}, "notes_on_the_results": {"notes": ["In the calculated order, spins are opposed in all of the V–V pairs at 3.02 Å and in all at 3.07 Å. The real crystal's pattern can be another.", "It isn't an altermagnet, since a translation takes one spin's atoms to the other's, which makes the two spins' bands the same at every k-point. Of the orders that were searched, the best altermagnet lies 53 meV per V higher."]}}